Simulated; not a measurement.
{"formula": "Ti2GeO6", "space_group": "P4_2/mnm", "property": "refractive index and optical absorption", "method": {"name": "r²SCAN by independent particles, moved to HSE06's gap, without excitons, local fields, phonons or spin–orbit coupling", "program": "dft", "known_error": "In our tests on 54 crystals with direct gaps over 1.2 eV, it missed the refractive index measured below the gap by 3% on average, while Abbe numbers were about a quarter too high, and absorption near the edge was often only half the measured."}, "notes": ["The onsets share the error of HSE06's gap. In our tests on 25 oxides of early transition metals to which it gave 2 to 4 eV, HSE06 missed the measured gap, mostly an edge of absorption, by 0.4 eV on average, and was usually too wide.", "The remaining notes are on the crystal's structure and ground state.", "The gap in r²SCAN is typically 20 to 30% too narrow, by our tests."], "structure": {"cell": {"a": 4.534, "c": 8.807}, "sites": [["Ti", "4e", 0, 0, 0.3344], ["Ge", "2a", 0, 0, 0], ["O", "4f", 0.2996, 0.2996, 0], ["O", "8j", 0.3077, 0.3077, 0.3385]], "relaxed_in": "r²SCAN", "starting_structure": "a calculated one from the Alexandria database"}, "values": {"refractive_index_at_long_wavelengths": 2.29, "electronic_permittivity": 5.23, "refractive_index_at_589_nm": 2.37, "refractive_index_at_589_nm_by_polarisation": {"across c": 2.32, "along c": 2.49}, "birefringence_at_long_wavelengths": 0.16, "birefringence_at_589_nm": 0.171, "abbe_number": 20, "onset_of_direct_absorption_at_1_per_μm_eV": 3.91, "onset_above_band_gap_eV": 0.93, "onset_of_direct_absorption_at_10_per_μm_eV": 4.42, "direct_absorption_at_589_nm_per_μm": 0, "efficiency_of_an_ideal_solar_cell_0.5_μm_thick_by_direct_absorption_percent": 0.4}, "ground_state": {"method": "r²SCAN", "program": "dft", "energy_above_hull_meV_per_atom": 34, "magnetic_order": "none"}, "notes_on_the_results": {"notes": ["Every transition is moved up by 1.21 eV, which makes the least direct gap 2.98 eV, as in HSE06. That is also its band gap.", "The transition across r²SCAN's least direct gap, at Γ, is forbidden or nearly so: its Kane energy 2|p|²/m is under 0.01 eV. The first transition at that point whose mean Kane energy is 1 eV or more lies 1.97 eV higher.", "Direct absorption that is under 1 per μm, but can still matter in a thick piece, begins at the least direct gap of 2.98 eV.", "Some polarisation reaches 1 per μm at 3.82 eV, and at 4.08 eV all of them do, a spread of 0.25 eV. By axis, it is first reached at 3.82 eV across c and 4.08 eV along c.", "Up to 10 eV, the mean ε₂, smoothed, has peaks of 9.3 at 5.7 eV, 4.0 at 7.1 eV and 9.1 at 8.8 eV.", "Sunlight (AM1.5G) offers 2.0 mA/cm² above the band gap of 2.98 eV, of which a film 500 nm thick on a mirror, with no reflection at its front, absorbs 0.1. With only the radiative loss of a perfect absorber with that gap, a film's efficiency would be 0.4%."]}, "run_times": {"this_property": ["HSE06 single point with band energies (18 atoms, 75 k-points, bands at 1 k-point): 26 s on 16 vCPUs (AMD EPYC).", "r²SCAN single point with independent-particle optics, 2 runs (18 atoms, 100 k-points): 12 s (1 k-point for the optics, 44 empty bands) and 2.8 min (65 empty bands) on 4 vCPUs (AMD EPYC).", "Together these used 19 vCPU-minutes."]}}